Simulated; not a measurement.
{"formula": "NpAs2", "space_group": "P4/nmm", "property": "altermagnetism and spin splitting", "method": {"name": "r²SCAN", "program": "dft", "known_error": "Its classing of a given order agreed with a second analysis for all 137 antiferromagnets in our tests, so it is as sure as the calculated order and structure."}, "notes": ["These values belong to the calculated collinear order, which may well not be the real one, and another order would have others.", "The values leave out spin–orbit coupling.", "The remaining notes are on the crystal's structure and ground state.", "A real form can lie above another if it is made at high pressure or temperature. DFT can also misrank two forms, as r²SCAN puts rutile above anatase, and hcp Co above bcc.", "A partly filled 5f shell has several states in r²SCAN, and a calculation can end in one that is up to 0.1 eV per atom above the lowest, with another gap and another ranking of the magnetic orders. In our tests, r²SCAN's volumes for metals with moments on uranium, plutonium or americium ran from 6% too small to 15% too large.", "The moments on neptunium are the spins alone, without the orbital moment, which opposes the spin and is usually as large or larger. The real moments on neptunium, and their order, may be quite different, and in many such metals they vanish.", "DFT can miss strong correlation in the 5f bands of neptunium, so the real states at the Fermi level may be quite different.", "r²SCAN can give a metal moments that are too large, or that the real one lacks, and can choose the wrong order."], "values": {"is_altermagnet": false, "largest_spin_moment_within_a_sphere_μB": 3.11}, "measured": ["Measured: ordered moment 1.45 μB (single crystal, for Np, ferromagnetic phase below 18 K, moments along c, neutron diffraction).", "Measured: ordered moment 1.45 μB (ZrSiS type, for Np)."], "structure": {"origin_choice": 2, "cell": {"a": 3.997, "c": 8.256}, "sites": [["Np", "2c", 0.25, 0.25, 0.2848], ["As", "2a", 0.75, 0.25, 0], ["As", "2c", 0.25, 0.25, 0.64]], "relaxed_in": "r²SCAN", "starting_structure": "a measured one from the Crystallography Open Database"}, "ground_state": {"method": "r²SCAN", "program": "dft", "energy_above_hull_meV_per_atom": 41, "magnetic_order": "antiferromagnetic"}, "notes_on_the_results": {"notes": ["In the calculated order, spins are parallel out to 4.00 Å, and opposed in all of the Np–Np pairs at 4.54 Å and in none at 5.49 Å. The real crystal's pattern can be another.", "It isn't an altermagnet, since a translation takes one spin's atoms to the other's, which makes the two spins' bands the same at every k-point. None of the orders that were searched is one.", "The remaining notes are on the crystal's structure and ground state.", "The crystal lies 41 meV per atom above another structure of this formula, one built by analogy with a form of NpSb₂, in space group P2_1.", "Spin–orbit coupling takes the ground state's density of states at the Fermi level from 0.39 to 0.54 per eV per atom."]}}